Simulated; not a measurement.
{"material": "amorphous InGaZnO₄", "defect": "Ba in place of In", "method": "These results are calculated by density functional theory, in the hybrid HSE06 unless a key names another functional. The film is modelled by 6 periodic cells, with no surface, which were chosen from 8 for a low energy and a wide gap. First the learned potential PET-MAD-S 1.6 quenched them from the melt at about 60 K/ps, with springs to keep hot anions from pairing. r²SCAN then aged each by keeping whichever of over 100 local disturbances lowered it, and r²SCAN+rVV10 relaxed it to zero stress. Plain r²SCAN then relaxed its atoms once more. Each site is a random In atom of a cell. The film only relaxes about the defect, and isn't melted or annealed with it, so an impurity that was there during growth may be bonded otherwise. Our plane-wave PAW DFT code relaxed each charge at fixed volume and spin, first in r²SCAN (500 eV) from distorted starts and from the neighbouring charges' structures, and then in HSE06 (450 eV) from the best of those, at the k-point (¼, ¼, ¼), with Γ too for the band edges. Spin–orbit coupling and zero-point motion are left out. Charged cells have Kumagai and Oba's correction, and vertical levels that of Gake et al., both in our own code, with the film's dielectric constants from perturbation theory in r²SCAN, at Γ in one to three of its cells.", "known_error": "In our tests, mostly on vacancies, H and main-group guests in oxides and nitrides, a site's thermodynamic level in HSE06 moved by 0.05 eV in VASP at the same structures (root mean square), by 0.2 in a cell four times as large, and by 0.2 with 60% more starts, which moved a mean of six sites by 0.1. Most hardly moved, and a few by 1 eV or more. Those starts moved HSE06's vertical levels by 0.4 eV, and formation energies in both HSE06 and r²SCAN by 0.2, apart from two sites in Si₃N₄. Where we compared them, HSE06's gaps of such cells lay from about 1.5 eV under measured ones (SiO₂ and AlN) to about 1 over (Nb₂O₅), so whether a level near an edge is in a real film's gap isn't settled.", "check_against_measurements": "In HSE06, eleven vertical levels in amorphous oxides were 0.9 eV from measured absorption, photoemission and detrapping energies (root mean square), which misses our bar of 0.6, though an absorption also has the attraction that these leave out. The error in a change was 1.2 eV, against 2.1 for predicting none. HSE06's thermodynamic levels in two silicate glasses failed against redox potentials in melts: under 80% of pairs were in order, and changes were worse than predicting none. A melt compensates each charge and these cells don't, and the errors follow the defect's charge, by about 1 eV for each unit.", "definitions": "A level is the Fermi level at which two relaxed charges are equal in energy, whatever barrier lies between them. A vertical level keeps the atoms of its first charge, and has no attraction between electron and hole. Each method's edges are its own highest filled and lowest empty levels of the same cell with nothing added. They can be tail states, and they and the film's own traps can lie on the miscoordinated atoms that a fast quench leaves. U is the level at which a charge gains an electron less that at which it loses one. It is given only at sites where every carrier is on or beside the defect, and the spin on the Ba changes in both steps with no bond between anions made or broken, so its mean needn't be the difference of the mean levels. A carrier counts as spread if under about half of it lies in a sphere of 15 atoms' volume. So small a cell can't hold a shallow, hydrogen-like state. A state with no unpaired electron is spin-restricted. Each method has its own state of each charge, which is the lowest that it found, except that one with a spread carrier has to be 0.7 eV lower to count, and one with a carrier trapped elsewhere 0.5 eV. Charges that weren't tried can be lower, as the film itself can trap further carriers. A bond is any contact within 0.45 Å of the covalent radii's sum that no third atom bridges at over 80°. Formation energies have the Fermi level at the method's own valence edge, and exchange atoms with bcc Ba and tetragonal In. They leave out what the glass itself gained, where undoing the defect shows a gain. If the Ba held all the change, its formal valence would be the charge plus 3. An atom's spin or share is that in its Voronoi cell.", "charges_tried": ["0", "−1"], "site": "4 of 6", "place_angstrom": [6.26, 4.55, 12.26], "bonds_of_the_In_that_was_there_in_r2scan": "O at 2.03, O at 2.05, O at 2.16, O at 2.18, O at 2.42, O at 2.49 Å", "the_host_cells_atoms_by_number_of_bonds_in_r2scan": {"Ga": {"4": 9, "5": 5, "6": 1}, "In": {"5": 5, "6": 10}, "O": {"3": 24, "4": 36}, "Zn": {"4": 11, "5": 4}}, "structure_before_relaxing_made_from_the_r2scan_host": {"lattice_angstrom": [[10.903, -0.011, -0.027], [-0.012, 10.698, -0.102], [-0.027, -0.1, 10.955]], "positions_angstrom": {"Ga1": [5.69, 5.49, 4.15], "Ga2": [9.83, 1.01, 4.79], "Ga3": [9.52, 4.23, 11.1], "Ga4": [4.11, -0.54, 3.29], "Ga5": [3.78, 9.61, 0.17], "Ga6": [2.34, 6.7, 9.95], "Ga7": [9.78, 8.36, 5.24], "Ga8": [8.16, 7.44, -0.08], "Ga9": [10.02, 4.22, 5.88], "Ga10": [1.46, 1.82, 6.13], "Ga11": [1.55, 4.39, 7.52], "Ga12": [-0.01, 6.71, 0.47], "Ga13": [7.14, 2.9, 5.71], "Ga14": [5.01, 8.21, 5.47], "Ga15": [5.27, 1.11, 8.09], "In16": [8.59, 1.51, 8.51], "In17": [2.72, 9.09, 8.07], "In18": [7.21, 10.22, 10.59], "In19": [3.75, 6.66, 1.92], "In20": [1.58, 0.93, 1.96], "In21": [7.14, 10.53, 5.3], "In22": [9.68, 1.56, 0.81], "In23": [7.26, 4.57, 8.95], "In24": [11.16, 9.44, 10.3], "In25": [0.88, 8.36, 2.6], "In26": [9.12, 5.59, 3.28], "In27": [4.13, 5.8, 7.1], "In28": [4.2, 4.17, -1.23], "In29": [3.87, 2.98, 3.33], "O30": [9.85, 7.59, 10.16], "O31": [3.21, 2.49, 10.66], "O32": [10.76, 5.06, 7.33], "O33": [8.02, 0.63, 1.49], "O34": [9.54, 3.87, 1.92], "O35": [7.96, 1.67, 4.49], "O36": [6.08, 3.6, 10.45], "O37": [9.01, 0.54, 6.68], "O38": [3.69, 0.23, 8.37], "O39": [5.23, 7.38, 3.78], "O40": [9.3, 10.7, 9.89], "O41": [10.69, 9.85, 1.39], "O42": [1.63, 2.57, 7.81], "O43": [3.7, 7.79, 6.78], "O44": [4.45, 4.93, 2.85], "O45": [3.91, 9.66, 4.97], "O46": [2.21, 10.51, 0.02], "O47": [7.72, 8.63, 1.25], "O48": [5.56, 3.63, 4.93], "O49": [2.52, 4.99, 6.0], "O50": [9.61, 8.48, 7.1], "O51": [2.04, 9.99, 3.12], "O52": [8.32, 4.37, 5.25], "O53": [5.74, 2.71, 2.07], "O54": [2.07, 6.73, 3.03], "O55": [0.3, 5.04, -0.19], "O56": [-0.04, 4.95, 4.36], "O57": [3.71, 8.11, 9.82], "O58": [3.05, 5.4, 11.16], "O59": [10.59, 1.43, 3.07], "O60": [8.25, 6.23, 7.98], "O61": [0.65, 8.06, 4.85], "O62": [8.11, 5.48, 10.88], "O63": [6.79, 0.59, 8.94], "O64": [1.24, 7.59, 8.7], "O65": [5.65, 6.68, 0.85], "O66": [0.68, 2.01, 0.3], "O67": [3.73, 1.06, 2.41], "O68": [1.96, 3.17, 2.44], "O69": [5.79, 6.15, 5.9], "O70": [6.55, 8.85, 6.33], "O71": [7.79, 3.18, 7.49], "O72": [5.41, 5.67, 8.77], "O73": [10.7, 2.55, 5.58], "O74": [2.7, 5.26, 8.66], "O75": [1.02, 10.36, 8.58], "O76": [4.71, 2.93, 8.02], "O77": [8.9, 2.84, 10.13], "O78": [7.13, 5.43, 2.98], "O79": [0.73, 0.15, 5.84], "O80": [7.06, 8.27, 9.62], "O81": [9.15, 9.87, 4.26], "O82": [2.93, 2.13, 5.09], "O83": [6.08, 10.27, 3.39], "O84": [8.66, 7.05, 4.75], "O85": [10.09, 7.01, 2.05], "O86": [5.94, 1.32, 6.31], "O87": [4.17, 8.82, 1.79], "O88": [1.47, 7.77, 0.44], "O89": [5.23, 10.69, 0.02], "Zn90": [7.69, 8.19, 7.76], "Zn91": [10.29, 6.86, 8.16], "Zn92": [1.55, 6.1, 4.72], "Zn93": [0.2, 3.35, 3.21], "Zn94": [1.78, 3.77, 0.58], "Zn95": [10.51, 10.23, 7.29], "Zn96": [5.43, 7.18, 9.97], "Zn97": [4.33, 2.7, 6.2], "Zn98": [8.96, 9.74, 2.29], "Zn99": [1.98, 9.57, 5.04], "Zn100": [7.74, 6.07, 6.13], "Zn101": [6.83, 1.35, 2.84], "Zn102": [2.18, 1.23, 9.48], "Zn103": [4.72, 1.74, 0.7], "Zn104": [6.16, 8.3, 2.34], "Ba105": [6.26, 4.55, 12.26]}}, "gap_in_hse06_ev": 2.78, "gap_in_r2scan_ev": 1.63, "levels": [{"charges": "0/−1", "above_valence_edge_in_hse06_ev": 1.21, "below_conduction_edge_in_hse06_ev": 1.57, "above_valence_edge_in_r2scan_ev": 0.26, "notes_on_hse06": ["Here the spin changes on the atoms beside the Ba, and hardly on the Ba itself."]}], "vertical_levels": [{"from_charge": "0", "to_charge": "−1", "above_valence_edge_in_hse06_ev": 2.94, "below_conduction_edge_in_hse06_ev": -0.16, "notes_on_hse06": ["Here it lies within the conduction band."]}], "states_in_hse06": [{"charge": "0", "unpaired_electrons": 1, "carriers": "on or beside the defect", "lowest_of_the_charges_tried_at_fermi_levels": "below 1.21 eV", "formation_energy_in_r2scan_ev": -0.14, "bonds_of_the_added_Ba": "O at 2.41, O at 2.56, O at 2.62, O at 2.68, O at 2.86, O at 2.97, O at 3.04, O at 3.11 Å", "atoms_with_most_spin": [{"atom": "O53", "spin": 0.5, "from_the_added_atom_angstrom": 2.7, "bonds": "Zn at 1.96, Zn at 2.07, In at 2.10, Ba at 2.68 Å"}, {"atom": "O67", "spin": 0.46, "from_the_added_atom_angstrom": 4.9, "bonds": "Ga at 1.84, In at 2.17, In at 2.28 Å"}], "other_minima": [{"uncorrected_energy_over_this_in_hse06_ev": 0.21, "unpaired_electrons": 1}], "unpaired_electrons_tried_in_either_method": [1], "starts": {"HSE06": 4, "r²SCAN": 13}, "largest_force_ev_per_angstrom": 0.017, "relaxed_positions_of_atoms_that_moved_over_0.15_angstrom": {"Ga2": [9.7, 1.16, 4.29], "Ga3": [10.25, 3.97, 10.61], "Ga4": [4.42, -0.81, 3.28], "Ga5": [3.63, 9.53, 0.31], "Ga6": [2.04, 6.54, 10.0], "Ga7": [10.05, 8.46, 5.38], "Ga8": [7.97, 7.53, -0.16], "Ga9": [10.07, 4.03, 5.72], "Ga10": [1.43, 1.67, 6.14], "Ga12": [-0.36, 6.6, 0.61], "Ga15": [5.06, 1.22, 7.87], "In16": [8.16, 1.61, 8.51], "In17": [2.57, 9.12, 8.08], "In19": [3.88, 6.44, 1.9], "In21": [7.3, 10.49, 5.4], "In22": [9.7, 1.34, 0.5], "In23": [7.33, 4.66, 9.11], "In24": [11.24, 9.22, 10.34], "In25": [1.34, 8.16, 2.63], "In26": [9.26, 5.95, 3.41], "In27": [4.21, 5.94, 7.22], "O30": [9.72, 7.72, 10.31], "O31": [3.29, 2.38, 10.46], "O32": [10.82, 4.99, 7.09], "O33": [7.77, 1.13, 1.12], "O34": [10.17, 4.85, 1.46], "O35": [7.86, 1.62, 4.35], "O36": [5.98, 3.43, 10.41], "O37": [8.82, 0.56, 6.84], "O38": [3.56, 0.24, 8.22], "O39": [5.08, 7.31, 3.81], "O40": [9.02, 10.82, 9.66], "O41": [10.56, 10.27, 1.11], "O44": [4.64, 4.72, 2.79], "O46": [2.14, 10.56, 0.17], "O49": [2.71, 4.94, 6.04], "O50": [9.7, 8.56, 7.2], "O51": [1.31, 10.07, 3.33], "O53": [5.36, 2.05, 2.08], "O54": [2.15, 6.34, 3.01], "O55": [0.26, 5.55, -0.92], "O57": [3.48, 8.12, 9.89], "O58": [2.97, 5.27, 11.16], "O59": [10.38, 1.82, 2.68], "O61": [0.86, 7.9, 4.96], "O62": [8.07, 5.64, 10.84], "O63": [6.31, 0.88, 9.18], "O65": [5.56, 7.05, 0.87], "O66": [0.45, 2.61, 0.03], "O67": [3.68, 0.78, 2.72], "O68": [2.02, 2.9, 2.35], "O71": [7.58, 3.32, 7.48], "O73": [10.67, 2.29, 5.43], "O75": [0.91, 10.44, 8.82], "O76": [4.52, 3.03, 7.88], "O77": [8.8, 3.08, 10.01], "O78": [7.24, 5.94, 3.07], "O79": [1.03, -0.09, 6.32], "O80": [6.94, 8.37, 9.52], "O81": [9.35, 9.96, 4.25], "O83": [6.26, 9.92, 3.43], "O84": [8.86, 7.16, 5.0], "O85": [10.16, 7.48, 2.27], "O87": [3.52, 8.72, 1.99], "O88": [1.26, 7.62, 0.53], "O89": [5.17, 10.47, 0.3], "Zn91": [10.27, 6.76, 8.28], "Zn93": [0.29, 3.64, 2.8], "Zn94": [2.14, 3.61, 0.57], "Zn95": [10.36, 10.4, 7.52], "Zn96": [5.28, 7.34, 9.97], "Zn97": [4.03, 3.24, 6.1], "Zn98": [9.33, 9.31, 2.29], "Zn101": [6.8, 0.88, 2.73], "Zn102": [2.16, 1.28, 9.29], "Zn103": [5.09, 1.73, 0.06], "Zn104": [6.5, 7.83, 2.45], "Ba105": [7.18, 3.81, 12.47]}}, {"charge": "−1", "unpaired_electrons": 0, "lowest_of_the_charges_tried_at_fermi_levels": "above 1.21 eV", "formation_energy_in_r2scan_ev": 0.12, "correction_included_in_hse06_ev": -0.03, "bonds_of_the_added_Ba": "O at 2.37, O at 2.50, O at 2.58, O at 2.72, O at 2.84, O at 2.96, O at 3.04 Å", "other_minima": [{"uncorrected_energy_over_this_in_hse06_ev": 0.07, "unpaired_electrons": 0}], "unpaired_electrons_tried_in_either_method": [0], "starts": {"HSE06": 2, "r²SCAN": 9}, "largest_force_ev_per_angstrom": 0.031, "relaxed_positions_of_atoms_that_moved_over_0.15_angstrom": {"Ga2": [9.7, 1.15, 4.31], "Ga3": [10.41, 3.88, 10.57], "Ga4": [4.36, -0.79, 3.22], "Ga5": [3.56, 9.4, 0.29], "Ga6": [2.02, 6.52, 9.97], "Ga7": [10.0, 8.46, 5.35], "Ga8": [7.99, 7.67, -0.2], "Ga9": [10.08, 4.0, 5.73], "Ga10": [1.49, 1.61, 6.2], "Ga12": [-0.56, 6.54, 0.49], "Ga15": [5.04, 1.23, 7.92], "In16": [8.17, 1.64, 8.49], "In17": [2.49, 9.19, 7.98], "In18": [7.02, 10.34, 10.57], "In19": [3.85, 6.43, 1.92], "In20": [1.46, 0.76, 2.09], "In22": [9.72, 1.32, 0.44], "In23": [7.43, 4.77, 9.09], "In24": [11.26, 9.21, 10.33], "In25": [1.23, 8.07, 2.57], "In26": [9.23, 5.92, 3.42], "In27": [4.17, 5.99, 7.23], "In28": [4.35, 4.2, -1.22], "In29": [3.92, 2.75, 3.38], "O30": [9.71, 7.82, 10.18], "O31": [3.36, 2.39, 10.56], "O32": [10.83, 4.97, 7.08], "O33": [7.83, 1.08, 1.16], "O34": [10.25, 4.74, 1.4], "O36": [6.2, 3.66, 10.3], "O37": [8.83, 0.59, 6.8], "O38": [3.54, 0.26, 8.28], "O40": [8.99, 10.83, 9.62], "O41": [10.54, 10.25, 1.08], "O44": [4.49, 4.74, 2.92], "O45": [3.89, 9.57, 4.84], "O46": [2.14, 10.55, 0.16], "O47": [7.73, 8.81, 1.24], "O49": [2.7, 4.93, 6.06], "O51": [1.12, 9.95, 3.33], "O53": [5.54, 2.29, 2.17], "O54": [2.09, 6.3, 3.01], "O55": [0.25, 5.53, -1.0], "O57": [3.44, 8.07, 9.86], "O58": [2.99, 5.27, 11.17], "O59": [10.39, 1.79, 2.69], "O61": [0.78, 7.83, 4.97], "O62": [8.31, 5.8, 10.89], "O63": [6.36, 0.85, 9.1], "O65": [5.54, 7.01, 0.85], "O66": [0.57, 2.51, -0.02], "O67": [3.54, 0.73, 2.6], "O68": [2.03, 2.88, 2.39], "O71": [7.66, 3.37, 7.46], "O73": [10.72, 2.25, 5.45], "O75": [0.87, 10.47, 8.83], "O76": [4.49, 3.03, 7.92], "O77": [8.91, 3.06, 10.01], "O78": [7.22, 5.88, 3.05], "O79": [1.14, -0.17, 6.39], "O80": [6.9, 8.44, 9.51], "O81": [9.31, 9.96, 4.24], "O83": [6.2, 10.02, 3.45], "O84": [8.79, 7.19, 4.96], "O85": [10.05, 7.42, 2.19], "O87": [3.43, 8.65, 1.99], "O88": [1.16, 7.56, 0.48], "O89": [5.11, 10.34, 0.38], "Zn92": [1.58, 5.98, 4.81], "Zn93": [0.31, 3.62, 2.81], "Zn94": [2.2, 3.64, 0.65], "Zn95": [10.32, 10.41, 7.55], "Zn96": [5.26, 7.35, 9.96], "Zn97": [4.06, 3.28, 6.13], "Zn98": [9.3, 9.33, 2.29], "Zn101": [6.8, 0.98, 2.76], "Zn103": [4.5, 1.44, 0.78], "Zn104": [6.51, 7.76, 2.4], "Ba105": [7.31, 3.77, 12.39]}}]}